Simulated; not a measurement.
{"formula": "Mn12O7F17", "space_group": "P1", "property": "electric field gradients and quadrupole couplings", "method": {"name": "r²SCAN+U (U = 1.7 eV on Mn)", "program": "dft", "known_error": "In our tests on 74 crystals, none a known magnet or with a U, 83 quadrupole couplings lay typically 10% from the measured ones, but small ones can be far off, and in four salts with nearly degenerate d orbitals Fe's Mössbauer splittings were mostly 1.6 to 3 times too large."}, "notes": ["The gradients are for atoms at rest. Vzz is the tensor's principal value of largest size. A coupling is the size of eQVzz/h, for the isotope's tabulated quadrupole moment Q (Stone, IAEA, INDC(NDS)-0833, 2021). A site's number counts its element's sites in the structure's order.", "The gradients are those of the magnetic state, whose order, uneven filling of the orbitals or slight distortion can give a site a gradient or an asymmetry that the structure's symmetry forbids. Where it makes a site's atoms differ, the largest is given. An NQR line leaves out the hyperfine field of that order, which would split it.", "The remaining notes are on the crystal's structure and ground state.", "r²SCAN+U can choose the wrong magnetic order, or give one to a crystal that really has none."], "caution": "Some of these results are doubtful; see the notes after them.", "structure": {"cell": {"a": 4.745, "b": 5.698, "c": 15.631, "alpha": 89.37, "beta": 89.72, "gamma": 84.93}, "sites": [["Mn", "1a", 0, 0, 0], ["Mn", "1a", 0.0064, 0.6609, 0.1573], ["Mn", "1a", 0.02, 0.9677, 0.3269], ["Mn", "1a", 0.0253, 0.6711, 0.8195], ["Mn", "1a", 0.0159, 0.6502, 0.488], ["Mn", "1a", 0.4741, 0.4885, 0.3192], ["Mn", "1a", 0.4745, 0.4969, 0.6527], ["Mn", "1a", 0.4806, 0.1695, 0.4947], ["Mn", "1a", 0.5014, 0.5004, 0.9764], ["Mn", "1a", 0.502, 0.1703, 0.8193], ["Mn", "1a", 0.5153, 0.1684, 0.156], ["Mn", "1a", 0.9861, 0.9649, 0.6677], ["O", "1a", 0.2147, 0.71, 0.7133], ["O", "1a", 0.223, 0.7006, 0.3887], ["O", "1a", 0.2831, 0.4305, 0.2056], ["O", "1a", 0.2809, 0.4309, 0.8675], ["O", "1a", 0.28, 0.4485, 0.5489], ["O", "1a", 0.7815, 0.9382, 0.7712], ["O", "1a", 0.7854, 0.9315, 0.1101], ["F", "1a", 0.2079, 0.9515, 0.56], ["F", "1a", 0.2441, 0.7057, 0.0538], ["F", "1a", 0.2622, 0.9272, 0.2155], ["F", "1a", 0.2701, 0.9309, 0.8893], ["F", "1a", 0.2696, 0.2017, 0.3806], ["F", "1a", 0.2776, 0.2012, 0.7137], ["F", "1a", 0.3113, 0.2082, 0.0442], ["F", "1a", 0.7343, 0.4164, 0.4292], ["F", "1a", 0.7244, 0.4431, 0.7543], ["F", "1a", 0.7464, 0.2092, 0.9208], ["F", "1a", 0.7352, 0.2013, 0.2673], ["F", "1a", 0.7319, 0.2017, 0.6087], ["F", "1a", 0.7622, 0.4255, 0.0907], ["F", "1a", 0.7585, 0.9221, 0.4403], ["F", "1a", 0.7909, 0.697, 0.2664], ["F", "1a", 0.7692, 0.7005, 0.5907], ["F", "1a", 0.8185, 0.7032, 0.9287]], "relaxed_in": "r²SCAN+U (U = 1.7 eV on Mn)", "starting_structure": "a calculated one from the Materials Project"}, "values": {"sites": {"Mn1": {"Vzz_1e21_V_per_m2": -3.74, "asymmetry": 0.88, "Vzz_axis": "at 51° to its shortest bond (to F)", "isotope": "55Mn", "quadrupole_coupling_size_MHz": 29.8, "highest_NQR_line_MHz": 8.04}, "Mn2": {"Vzz_1e21_V_per_m2": -1.3, "asymmetry": 0.76, "Vzz_axis": "towards a neighbouring O", "isotope": "55Mn", "quadrupole_coupling_size_MHz": 10.4, "highest_NQR_line_MHz": 2.86}, "Mn3": {"Vzz_1e21_V_per_m2": -3.22, "asymmetry": 0.48, "Vzz_axis": "towards a neighbouring O", "isotope": "55Mn", "quadrupole_coupling_size_MHz": 25.7, "highest_NQR_line_MHz": 7.41}, "Mn4": {"Vzz_1e21_V_per_m2": -1.96, "asymmetry": 0.52, "Vzz_axis": "at 13° to its shortest bond (to O)", "isotope": "55Mn", "quadrupole_coupling_size_MHz": 15.7, "highest_NQR_line_MHz": 4.48}, "Mn5": {"Vzz_1e21_V_per_m2": -1.16, "asymmetry": 0.94, "Vzz_axis": "at 48° to its shortest bond (to O)", "isotope": "55Mn", "quadrupole_coupling_size_MHz": 9.22, "highest_NQR_line_MHz": 2.46}, "Mn6": {"Vzz_1e21_V_per_m2": -3.57, "asymmetry": 0.65, "Vzz_axis": "at 30° to its shortest bond (to O)", "isotope": "55Mn", "quadrupole_coupling_size_MHz": 28.5, "highest_NQR_line_MHz": 7.99}, "Mn7": {"Vzz_1e21_V_per_m2": 1.36, "asymmetry": 0.5, "Vzz_axis": "at 57° to its shortest bond (to O)", "isotope": "55Mn", "quadrupole_coupling_size_MHz": 10.8, "highest_NQR_line_MHz": 3.11}, "Mn8": {"Vzz_1e21_V_per_m2": -3.23, "asymmetry": 0.31, "Vzz_axis": "at 17° to its shortest bond (to O)", "isotope": "55Mn", "quadrupole_coupling_size_MHz": 25.8, "highest_NQR_line_MHz": 7.59}, "Mn9": {"Vzz_1e21_V_per_m2": -3.39, "asymmetry": 0.94, "Vzz_axis": "at 42° to its shortest bond (to F)", "isotope": "55Mn", "quadrupole_coupling_size_MHz": 27.0, "highest_NQR_line_MHz": 7.22}, "Mn10": {"Vzz_1e21_V_per_m2": -0.87, "asymmetry": 0.59, "Vzz_axis": "at 85° to its shortest bond (to O)", "isotope": "55Mn", "quadrupole_coupling_size_MHz": 6.95, "highest_NQR_line_MHz": 1.97}, "Mn11": {"Vzz_1e21_V_per_m2": -1.49, "asymmetry": 0.61, "Vzz_axis": "at 14° to its shortest bond (to O)", "isotope": "55Mn", "quadrupole_coupling_size_MHz": 11.9, "highest_NQR_line_MHz": 3.36}, "Mn12": {"Vzz_1e21_V_per_m2": 2.1, "asymmetry": 0.07, "Vzz_axis": "at 40° to its shortest bond (to O)", "isotope": "55Mn", "quadrupole_coupling_size_MHz": 16.8, "highest_NQR_line_MHz": 5.03}, "O1": {"Vzz_1e21_V_per_m2": -9.46, "asymmetry": 0.33, "isotope": "17O", "quadrupole_coupling_size_MHz": 5.86, "highest_NQR_line_MHz": 1.72}, "O2": {"Vzz_1e21_V_per_m2": -8.94, "asymmetry": 0.71, "isotope": "17O", "quadrupole_coupling_size_MHz": 5.54, "highest_NQR_line_MHz": 1.54}, "O3": {"Vzz_1e21_V_per_m2": -9.7, "asymmetry": 0.23, "isotope": "17O", "quadrupole_coupling_size_MHz": 6.0, "highest_NQR_line_MHz": 1.78}, "O4": {"Vzz_1e21_V_per_m2": -9.23, "asymmetry": 0.6, "isotope": "17O", "quadrupole_coupling_size_MHz": 5.72, "highest_NQR_line_MHz": 1.61}, "O5": {"Vzz_1e21_V_per_m2": -10.2, "asymmetry": 0.39, "isotope": "17O", "quadrupole_coupling_size_MHz": 6.33, "highest_NQR_line_MHz": 1.85}, "O6": {"Vzz_1e21_V_per_m2": -9.09, "asymmetry": 0.48, "isotope": "17O", "quadrupole_coupling_size_MHz": 5.63, "highest_NQR_line_MHz": 1.62}, "O7": {"Vzz_1e21_V_per_m2": -8.92, "asymmetry": 0.51, "isotope": "17O", "quadrupole_coupling_size_MHz": 5.52, "highest_NQR_line_MHz": 1.58}, "F1": {"Vzz_1e21_V_per_m2": 7.95, "asymmetry": 0.78}, "F2": {"Vzz_1e21_V_per_m2": 6.63, "asymmetry": 1.0}, "F3": {"Vzz_1e21_V_per_m2": -6.84, "asymmetry": 0.9}, "F4": {"Vzz_1e21_V_per_m2": -5.37, "asymmetry": 0.9}, "F5": {"Vzz_1e21_V_per_m2": -6.58, "asymmetry": 0.64}, "F6": {"Vzz_1e21_V_per_m2": -7.78, "asymmetry": 0.73}, "F7": {"Vzz_1e21_V_per_m2": -7.25, "asymmetry": 0.6}, "F8": {"Vzz_1e21_V_per_m2": -6.66, "asymmetry": 0.42}, "F9": {"Vzz_1e21_V_per_m2": -7.61, "asymmetry": 0.73}, "F10": {"Vzz_1e21_V_per_m2": 6.91, "asymmetry": 0.92}, "F11": {"Vzz_1e21_V_per_m2": -7.14, "asymmetry": 0.56}, "F12": {"Vzz_1e21_V_per_m2": -7.62, "asymmetry": 0.97}, "F13": {"Vzz_1e21_V_per_m2": -6.25, "asymmetry": 0.6}, "F14": {"Vzz_1e21_V_per_m2": -6.88, "asymmetry": 0.8}, "F15": {"Vzz_1e21_V_per_m2": -8.37, "asymmetry": 0.63}, "F16": {"Vzz_1e21_V_per_m2": -7.21, "asymmetry": 0.85}, "F17": {"Vzz_1e21_V_per_m2": -7.61, "asymmetry": 0.78}}}, "ground_state": {"method": "r²SCAN+U", "program": "dft", "energy_above_hull_meV_per_atom": 54, "magnetic_order": "ferromagnetic", "kind_of_order_is_decided_in_this_method": false}, "notes_on_the_results": {"notes": ["By Löwdin's projections, Mn1's d orbitals hold 5.16 electrons, and dxy + dx²−y² − (dxz + dyz)/2 − dz² is 0.00, with z along the axis of Vzz; Mn6's d orbitals hold 5.10 electrons, and dxy + dx²−y² − (dxz + dyz)/2 − dz² is +0.04, with z along the axis of Vzz; Mn9's d orbitals hold 5.16 electrons, and dxy + dx²−y² − (dxz + dyz)/2 − dz² is 0.00, with z along the axis of Vzz. These counts move charge from anions to cations, so they compare only between sites with like neighbours, and to about 0.03 electron. A positive imbalance makes Vzz more positive, but uneven p orbitals, which aren't counted, often outweigh it.", "At O1, O2, O3, O4, O5, O6, O7, F1, F2, F3, F4, F5, F6, F7, F8, F9, F10, F11, F12, F13, F14, F15, F16 and F17, a coarser mesh of k-points may change the gradient by up to a quarter, or by 0.04 × 10²¹ V/m² where it is small.", "Where the asymmetry is near 1, Vzz's sign and axis say little.", "The remaining notes are on the crystal's structure and ground state.", "The magnetic order is undecided, since the lowest states are too close to rank with confidence.", "The electrons with a U may settle in several states, and this is the lowest that a search found in this cell.", "The crystal comes out as a metal with its U, which suits insulators: a U favours moments, and an order of charges or orbitals that would open a gap can be missed."]}, "run_times": {"this_property": ["r²SCAN+U single point with electric field gradients, 2 runs (36 atoms, spin-polarised): 11 min (140 k-points) and 17 min (252 k-points) on 16 vCPUs (Intel Xeon).", "r²SCAN+U single point (36 atoms, 224 k-points, spin-polarised): 22 min on 16 vCPUs (Intel Xeon).", "Together these used 13 vCPU-hours."]}}